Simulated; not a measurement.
{"formula": "KSrMnCl6", "space_group": "C2/c", "property": "band gap", "method": {"name": "HSE06, without phonons or spin–orbit coupling", "program": "dft", "known_error": "In our tests on 44 magnetic insulators of 3d metals, HSE06 missed the measured gap, mostly an edge of absorption, by 0.7 eV on average, and was usually too wide."}, "notes": ["The least direct gap is taken within one spin.", "HSE06's band edges were sought on its k-mesh, at points where the ground state's bands lie at or near their edges, and where its own levels pointed to a narrower gap. So a place that symmetry doesn't fix is usually taken from those bands, and is only rough.", "Coordinates of k are in the reciprocal axes of the conventional cell.", "The remaining notes are on the crystal's structure and ground state.", "r²SCAN+U+rVV10 can choose the wrong magnetic order, or give one to a crystal that really has none."], "caution": "The crystal's structure or ground state is in some doubt; see the notes after the results.", "values": {"band_gap_eV": 1.81, "gap_type": "indirect, but nearly direct", "valence_top_at": "Γ", "conduction_bottom_at": "zone-boundary point k = (0, 1, 0)", "least_direct_gap_eV": 1.83, "least_direct_gap_at": "near k = (0.24, 1, −0.29)", "sizes_of_the_largest_moments_within_atomic_spheres_μB": {"Mn": 3.76}}, "structure": {"cell": {"a": 7.241, "b": 11.787, "c": 12.295, "beta": 93.01}, "sites": [["K", "4a", 0, 0, 0], ["Sr", "4e", 0, 0.3208, 0.25], ["Mn", "4e", 0, 0.6641, 0.25], ["Cl", "8f", 0.1297, 0.4755, 0.8644], ["Cl", "8f", 0.1488, 0.1979, 0.8588], ["Cl", "8f", 0.2203, 0.1651, 0.3709]], "relaxed_in": "r²SCAN+U+rVV10 (U = 1.7 eV on Mn)", "starting_structure": "a calculated one from the Alexandria database"}, "ground_state": {"method": "r²SCAN+U+rVV10", "program": "dft", "energy_above_hull_meV_per_atom": 84, "band_gap_eV": 0.7, "magnetic_order": "ferromagnetic", "kind_of_order_is_decided_in_this_method": false}, "notes_on_the_results": {"notes": ["Both edges belong to the majority spin.", "The remaining notes are on the crystal's structure and ground state.", "The crystal's relaxation began in space group P-31c with 18 atoms in the primitive cell, and didn't keep that symmetry.", "The magnetic order is undecided, since the lowest states are too close to rank with confidence."]}, "run_times": {"this_property": ["HSE06 single point with band energies (18 atoms, 18 k-points, bands at 6 k-points, spin-polarised): 29 s on 16 vCPUs (AMD EPYC)."]}}